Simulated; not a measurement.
{"formula": "C10H12IN3O6S", "space_group": "P2_1/m", "property": "effective masses", "method": {"name": "r²SCAN+rVV10 without spin–orbit coupling or phonons, as the bare bands' conductivity masses, averaged over each edge's carriers at 300 K", "program": "The DFT code and BoltzTraP2 26.3.1"}, "notes": ["A carrier's mass is the harmonic mean over directions.", "The distance to the next band is the least at one k-point, among the states within 0.1 eV of the edge.", "A density-of-states mass gives the effective density of states at 300 K, and can lie under the conductivity mass where a band isn't parabolic.", "Spin–orbit coupling on its heavy atoms can change the masses markedly.", "Values are capped at 50 mₑ. A heavier mass is only rough, and the interpolation's noise can make it far too light.", "Coordinates of k are in the reciprocal axes of the conventional cell.", "The remaining notes are on the crystal's structure and ground state.", "In a crystal of molecules, the gap in r²SCAN+rVV10 was typically 35 to 45% narrower than by G₀W₀ in our tests."], "values": {"electron_mass_mₑ": 36, "electron_masses_by_direction_mₑ": {"along b": 17, "at 2° from c": 46, "at 2° from the normal to the bc plane": "over 50"}, "electron_density_of_states_mass_mₑ": 16, "effective_density_of_conduction_states_at_300_K_per_cm3": 1.6e+21, "conduction_bottom_at": "zone-boundary point k = (0.5, 0, −0.5)", "distance_to_the_next_conduction_band_eV": 0.0, "hole_mass_mₑ": 4.4, "hole_masses_by_direction_mₑ": {"at 2° from c": 2.6, "along b": 3.9, "at 2° from the normal to the bc plane": 23}, "hole_density_of_states_mass_mₑ": 4.8, "effective_density_of_valence_states_at_300_K_per_cm3": 2.6e+20, "valence_top_at": "zone-boundary point k = (0.5, 0, 0)", "distance_to_the_next_valence_band_eV": 0.01}, "structure": {"cell": {"a": 9.737, "b": 7.145, "c": 9.957, "beta": 108.21}, "sites": [["C", "2e", 0.0106, 0.25, 0.1163], ["C", "2e", 0.3061, 0.25, 0.871], ["C", "2e", 0.3132, 0.25, 0.7356], ["C", "2e", 0.4323, 0.25, 0.9886], ["C", "2e", 0.4496, 0.25, 0.7125], ["C", "2e", 0.4693, 0.25, 0.5781], ["C", "2e", 0.5693, 0.25, 0.9738], ["C", "2e", 0.575, 0.25, 0.8322], ["C", "2e", 0.6058, 0.25, 0.5653], ["C", "2e", 0.7253, 0.25, 0.6868], ["H", "2e", 0.2013, 0.25, 0.8877], ["H", "2e", 0.3743, 0.25, 0.4854], ["H", "2e", 0.6243, 0.25, 0.4637], ["H", "2e", 0.7077, 0.25, 0.1763], ["H", "2e", 0.802, 0.25, 0.9003], ["H", "2e", 0.8354, 0.25, 0.6834], ["H", "4f", 0.0109, 0.5317, 0.13], ["H", "4f", 0.0461, 0.0834, 0.2931], ["H", "4f", 0.1778, 0.6389, 0.6012], ["O", "2e", 0.0346, 0.25, 0.6531], ["O", "2e", 0.6969, 0.25, 0.0718], ["O", "2e", 0.7896, 0.25, 0.3402], ["O", "2e", 0.9808, 0.25, 0.9823], ["O", "4f", 0.1573, 0.0811, 0.5091], ["N", "2e", 0.7073, 0.25, 0.8133], ["N", "4f", 0.0271, 0.0885, 0.1873], ["S", "2e", 0.1505, 0.25, 0.5907], ["I", "2e", 0.4032, 0.25, 0.1872]], "relaxed_in": "r²SCAN+rVV10", "starting_structure": "a measured one from the Crystallography Open Database"}, "ground_state": {"method": "r²SCAN+rVV10", "program": "dft", "energy_above_hull_meV_per_atom": 180, "magnetic_order": "none"}, "notes_on_the_results": {"notes": ["The conduction band comes within 0.02 eV of its bottom at the zone-boundary point k = (0.5, 0, 0) too.", "Electrons, whose edge lies at the zone-boundary point k = (0.5, 0, −0.5): 17.3 mₑ along b, 45.9 at 2° from c and 280 at 2° from the normal to the bc plane, with a harmonic mean of 36.1. Their band comes within 0.02 eV of that edge at the zone-boundary point k = (0.5, 0, 0), where the gap counts as direct. Their density-of-states mass, with all bands and valleys, is 15.8 mₑ. At the edge's own wavevector, the next band lies 0.10 eV higher. Among the states within 0.1 eV of the edge, that vertical distance falls to zero."], "on_the_method": {"known_error": "We have no test on crystals of molecules or on bands as narrow as its electrons' and holes', whose masses depend strongly on the functional, and whose real carriers often hop as small polarons."}}, "run_times": {"this_property": ["r²SCAN+rVV10 single point with band energies, 5 runs (66 atoms, 18 k-points): from 11 s (bands at 1 k-point) to 1.8 min (bands at 320 k-points) on 16 vCPUs (Intel Xeon), summing to 5.8 min.", "BoltzTraP2, band interpolation and Boltzmann transport (66 atoms, 6 bands, 204 irreducible k-points): 2 s on 4 vCPUs (AMD EPYC).", "Together these used 93 vCPU-minutes."]}}